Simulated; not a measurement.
{"formula": "SrAgSn3", "space_group": "Cmcm", "property": "Bader charges", "method": {"name": "r²SCAN, with Bader's analysis of the density", "program": "our DFT code", "known_error": "In our tests on over 100 crystals, our DFT code's and VASP's mean charges of an element differed by 0.01 e in the median, and by about 0.3 e at most, in perchlorates, where our DFT code's match a calculation with all the electrons."}, "notes": ["Sites are numbered by element in the order of the structure's list, and are given only where an element's atoms differ by 0.05 e or more.", "A Bader charge is not an oxidation state: in a salt it's usually smaller, and in an alloy it also counts how the atoms share the space.", "Our own script averages the atoms' charges, and gives any maximum of the density on a bond between two like atoms of a non-metal or metalloid to those atoms.", "Electrons between the atoms, as in an electride, count as an atom's unless the density has a maximum there.", "The values leave out spin–orbit coupling.", "The remaining notes are on the crystal's structure and ground state.", "r²SCAN puts grey tin, the reference for Sn, about 0.1 eV per atom too far below white tin, the metal (against the real difference in Mehl et al., arXiv:2010.07168). So a metal's formation energy can be about 0.1 eV too high for each Sn atom, as our fit to measured intermetallics also finds, with a wide scatter. That changes its energy above the hull only where elemental Sn is a competing phase."], "caution": "The crystal's structure or ground state is in some doubt; see the notes after the results.", "values": {"mean_charges_e": {"Sr": 1.45, "Ag": -0.6, "Sn": -0.28}, "charges_of_unlike_sites_e": {"Sn1": -0.35, "Sn2": -0.25}, "mean_basin_volumes_Å3": {"Sr": 22.4, "Ag": 26.2, "Sn": 31.0}}, "structure": {"cell": {"a": 7.071, "b": 11.53, "c": 6.941}, "sites": [["Sr", "4c", 0, 0.2351, 0.25], ["Ag", "4c", 0, 0.6348, 0.25], ["Sn", "4c", 0, 0.8673, 0.25], ["Sn", "8e", 0.2711, 0, 0]], "relaxed_in": "r²SCAN", "starting_structure": "a calculated one from the Alexandria database"}, "ground_state": {"method": "r²SCAN", "program": "our DFT code", "energy_above_hull_meV_per_atom": 54, "magnetic_order": "none"}, "notes_on_the_results": {"notes": ["The remaining notes are on the crystal's structure and ground state.", "Another structure of this formula, one from OQMD in space group I4mm, lies 11 meV per atom below the crystal."]}, "run_times": {"this_property": ["Our DFT code, r²SCAN single point with Bader charges (10 atoms, 300 k-points): 53 s on 4 vCPUs (Intel Xeon)."]}}